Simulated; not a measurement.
{"formula": "Bi2ZnB2O7", "space_group": "Pba2", "property": "relaxed structure and ground state", "method": {"name": "RPBE", "program": "dft", "in_general": "The crystal is relaxed with density functional theory in a plane-wave PAW code, using RPBE, a GGA functional, with spin. DFT starts from a learned potential's guess (PET-MAD or PET-OMat) where that lies near the starting structure, and from the starting structure too where the guess goes far. A few collinear magnetic orders are tried wherever a moment survives, and the relaxation keeps the starting symmetry unless such an order lowers it. All this is at 0 K, for perfectly ordered crystals, without zero-point energy, spin–orbit coupling, a Hubbard U or long-range dispersion forces.", "caveats": ["Spin–orbit coupling, which is left out, may narrow this gap. In our tests on 266 insulators with bismuth, pooled over methods from PBE and r²SCAN to hybrids and G₀W₀, it took 0.45 eV off the gap in the median, and up to 1.7."]}, "structure": {"cell": {"a": 11.097, "b": 11.316, "c": 5.002}, "sites": [["Bi", "4c", 0.02, 0.1918, 0.0006], ["Bi", "4c", 0.1816, 0.5378, 0], ["Zn", "4c", 0.2439, 0.2632, 0.5095], ["B", "4c", 0.0133, 0.6258, 0.4553], ["B", "4c", 0.1149, 0.9805, 0.4921], ["O", "2a", 0, 0, 0.6131], ["O", "2b", 0, 0.5, 0.3648], ["O", "4c", 0.0196, 0.6405, 0.748], ["O", "4c", 0.0881, 0.3019, 0.3309], ["O", "4c", 0.1275, 0.6727, 0.3145], ["O", "4c", 0.1355, 0.0244, 0.2408], ["O", "4c", 0.1952, 0.9174, 0.6423], ["O", "4c", 0.2023, 0.1793, 0.8438]], "relaxed_in": "RPBE", "starting_structure": "a measured one from the Crystallography Open Database", "before_relaxation": {"space_group": "Pba2", "cell": {"a": 10.823, "b": 11.016, "c": 4.884}, "sites": [["Bi", "4c", 0.0155, 0.1881, 0], ["Bi", "4c", 0.1813, 0.5331, 0.002], ["Zn", "4c", 0.2403, 0.2593, 0.5101], ["B", "4c", 0.0143, 0.626, 0.4534], ["B", "4c", 0.1162, 0.9792, 0.4934], ["O", "2a", 0, 0, 0.6204], ["O", "2b", 0, 0.5, 0.3654], ["O", "4c", 0.0214, 0.6423, 0.7556], ["O", "4c", 0.0863, 0.3003, 0.3263], ["O", "4c", 0.1303, 0.672, 0.3135], ["O", "4c", 0.1362, 0.0229, 0.2442], ["O", "4c", 0.1957, 0.912, 0.6478], ["O", "4c", 0.1997, 0.1749, 0.8457]]}}, "values": {"volume_Å3_per_atom": 13.09, "density_g_per_cm3": 6.52, "formation_energy_eV_per_atom": -1.641, "band_gap_eV": 2.68, "least_direct_gap_eV": 2.79, "magnetic_order": "none"}, "measured": ["Measured at an unlisted temperature: a = 10.823 Å, b = 11.016 Å and c = 4.884 Å (Li et al., Crystal Growth & Design, 2009; COD 4509555). The relaxed volume is 7.9% larger. In the measured cell, the relaxed fractional coordinates put every atom within 0.07 Å of its measured place."], "notes_on_the_results": {"notes": ["Relaxed Bi₂ZnB₂O₇: space group Pba2, 48 atoms in the primitive cell, 13.09 Å³ per atom, 6.52 g/cm³", "Neighbours: Bi1 has 6 O at 2.17 to 2.92 Å [2 more O at 3.23 Å]. Bi2 has 6 O at 2.20 to 2.75 Å [2 more O at 3.26 to 3.31 Å]. Zn has 4 O (1 at 1.98, 2 at 1.99 and 1 at 2.01 Å) [ZnO₄ tetrahedron, angles 103 to 121°]. B1 has 4 O at 1.48 to 1.54 Å. B2 has 3 O (2 at 1.37 and 1 at 1.43 Å). O1 and O2 have 2 B at 1.43 to 1.50 Å (130 to 145° apart) and 2 Bi at 2.75 to 2.92 Å. O3 and O6 have 1 B at 1.37 to 1.48 Å and 2 Bi at 2.32 to 2.58 Å. O4 has 1 B at 1.52 Å, 1 Zn at 1.99 Å and 1 Bi at 2.20 Å. O5 has 1 B at 1.54 Å, 1 Zn at 2.01 Å (B–O–Zn 122°) and 2 Bi at 2.27 and 2.74 Å. O7 has 1 B at 1.37 Å, 1 Zn at 1.99 Å (B–O–Zn 120°) and 1 Bi at 2.63 Å. O8 has 1 Zn at 1.98 Å and 2 Bi at 2.17 and 2.20 Å. The shortest Bi–B distance is 3.09 Å, Bi–Zn 3.59 Å and Bi–Bi 3.74 Å.", "Formation energy: −1.641 eV per atom, from rhombohedral Bi (space group R-3m), hcp Zn (space group P6_3/mmc), α-rhombohedral B (space group R-3m) and O₂ molecules.", "Magnetism: no moments survive from a start with parallel spins.", "Band gap (RPBE): 2.68 eV, indirect, from Γ to the zone-boundary point k = (0, 0, 0.5). The least direct gap is 2.79 eV, at the zone-boundary point k = (0, 0, 0.5). Spin–orbit coupling, which is left out, may narrow this gap. In our tests on 266 insulators with bismuth, pooled over methods from PBE and r²SCAN to hybrids and G₀W₀, it took 0.45 eV off the gap in the median, and up to 1.7. Here k is in the reciprocal axes of the conventional cell."]}, "run_times": {"this_calculation": ["The learned potential PET-MAD, first guess at the structure, which DFT may not use (48 atoms): 22 s on 4 vCPUs (AMD EPYC).", "RPBE single point (48 atoms, 16 k-points, spin-polarised): 91 s on 4 vCPUs (AMD EPYC).", "RPBE single point (48 atoms, 72 k-points): 43 s on 16 vCPUs (Intel Xeon).", "RPBE relaxation (48 atoms, 16 k-points, 15 steps): 8.2 min on 16 vCPUs (Intel Xeon).", "RPBE single point with band energies, 3 runs (48 atoms, 16 k-points): from 21 s (bands at 15 k-points) to 49 s (bands at 51 k-points) on 16 vCPUs (AMD EPYC), summing to 98 s.", "Together these used 2.9 vCPU-hours."]}}